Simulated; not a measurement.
{"formula": "LiCr(CO3)(SO4)", "space_group": "P2_1", "property": "band gap", "method": {"name": "HSE06, without phonons or spin–orbit coupling", "program": "dft", "known_error": "In our tests on 44 magnetic insulators of 3d metals, HSE06 missed the measured gap, mostly an edge of absorption, by 0.7 eV on average, and was usually too wide."}, "notes": ["Excitations within a partly filled d shell can absorb light far below this gap.", "The remaining notes are on the crystal's structure and ground state.", "r²SCAN+U can choose the wrong magnetic order, or give one to a crystal that really has none."], "values": {"band_gap_eV": 4.83, "gap_type": "direct", "valence_top_at": "Γ", "conduction_bottom_at": "Γ", "least_direct_gap_eV": 4.83, "sizes_of_the_largest_moments_within_atomic_spheres_μB": {"Cr": 2.47}}, "structure": {"cell": {"a": 5.13, "b": 6.281, "c": 9.356, "beta": 93.28}, "sites": [["Li", "2a", 0.2519, 0, 0.3753], ["Cr", "2a", 0.218, 0.658, 0.8483], ["C", "2a", 0.2772, 0.6943, 0.599], ["S", "2a", 0.2728, 0.1583, 0.9294], ["O", "2a", 0.0494, 0.6696, 0.6542], ["O", "2a", 0.129, 0.1569, 0.061], ["O", "2a", 0.2024, 0.344, 0.8387], ["O", "2a", 0.2077, 0.9726, 0.8391], ["O", "2a", 0.3115, 0.7458, 0.4749], ["O", "2a", 0.4434, 0.6619, 0.0302], ["O", "2a", 0.4674, 0.6616, 0.6976]], "relaxed_in": "r²SCAN+U (U = 1 eV on Cr)", "starting_structure": "a calculated one from the Materials Project"}, "ground_state": {"method": "r²SCAN+U", "program": "dft", "energy_above_hull_meV_per_atom": 64, "band_gap_eV": 3.26, "magnetic_order": "antiferromagnetic"}, "run_times": {"this_property": ["HSE06 single point with band energies (22 atoms, 16 k-points, bands at 4 k-points, spin-polarised): 50 s on 16 vCPUs (Intel Xeon)."]}}